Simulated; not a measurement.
{"step": "SiHN(C(CH3)(NCH(CH3)2))(CH(CH3)2)* → SiN(C(CH3)(NCH(CH3)2))(CH(CH3)2)* + H*", "face": "CoSi(100)", "about": "Part of a network of reactions for the thermal atomic layer deposition of CoSi on itself. The slab was cut from the crystal at rev-vdW-DF2's lattice (a = 4.419 Å), and is 7.5 Å thick, with its lowest 50% of atoms held and Co and Si outermost. In rev-vdW-DF2 it had the lowest surface energy, by only 1 to 3%, of 29 endings of 6 low-index faces that aren't polar, each in its smallest cell, at chemical potentials midway between those of the film's equilibria with its two neighbouring solids. In rev-vdW-DF2's tests of this slab with Cl, CO and an adatom, a finer k-mesh than the energies' moved an energy of adsorption by up to 0.008 eV (0.5%), a wider cell (where the site was the same) by 0.005 eV (0.3%), and more held layers by 0.01 eV (0.7%), where the percentages are of those energies' mean size. The clean slab has no moment in rev-vdW-DF2, but r²SCAN+rVV10 has a magnetic state that is 20 meV an atom lower, which isn't used.", "method": "Plane-wave PAW DFT in our DFT code. rev-vdW-DF2 made the structures and vibrations, from starts that learned potentials proposed, and r²SCAN+rVV10, optB88-vdW and RPBE are single points on those structures. optB88-vdW is close kin to rev-vdW-DF2, so their agreement shows little, and RPBE has no dispersion, so it binds large fragments too weakly. A star marks what is adsorbed. Each fragment is alone in its cell on a clean face, where a film that grows is crowded and rough. Energies are electronic, with no zero-point energy unless they say so. The slab is Co64Si64, with its lowest 64 atoms held, in a cell of 1.56 nm² by 25 Å, with a dipole correction. Its k-mesh is 2×2 shifted for structures and 2×2 shifted for energies, which are extrapolated from a Gaussian smearing of 0.2 eV. Each energy had a search for lower electronic states. rev-vdW-DF2's also tested for a magnet, and the other methods have spin only where it found one. Wavenumbers are with the slab held still, so by the reduced mass the stretch of a bond to one of its atoms is too low, by up to about half where that atom is much the lighter. Reactants and products are each at their lowest found, and apart, from runs that aren't among those timed here. Atoms count as bonded within 1.22 times the sum of their covalent radii plus 0.1 Å, and hollows of different stacking aren't told apart.", "search": "The learned potential PET-MAD began 18 scans and 40 guesses with the bonds half made, and refined the lowest, which it also tried at 24 other places. Another learned potential climbed from 32 copies of the lowest tops. DFT tried 4 of the lowest paths, and a lower one may exist. Moves between sites and conformers are taken to be faster than the step. One calculator jumped between all these structures, which is the likely cause of any warning on its trajectory's energy.", "known_errors": ["Against 15 barriers of small molecules on Ru, Rh, Ir and NiAl, derived from measurements (three are those of functionals that match molecular beams, one of them RPBE), the mean absolute error was 0.41 eV (46% of the mean size) in rev-vdW-DF2, 0.50 (55%) in r²SCAN+rVV10, 0.35 (39%) in optB88-vdW and 0.16 (18%) in RPBE. On average rev-vdW-DF2 put the 7 from the gas 0.56 eV (77%) too low, the 5 splittings on the surface 0.29 eV (31%) too low and the 3 recombinations 0.28 eV (22%) too high. In rev-vdW-DF2, 29 differences between them of over 0.2 eV (0.87 on average) were 58% off, and 86% had the right sign. So rev-vdW-DF2 missed our pass mark (0.2 eV and 25%, with differences under 50% off and 85% right in sign). RPBE met it. Trends between faces are barely tested. No measured case had a halogen, a precursor or a large ligand, or was on Mo or a silicide.", "A random 162 steps were searched again on PET-MAD alone, about three times as hard and from another seed. In rev-vdW-DF2 its top was over 0.1 eV lower (about 14% of a typical barrier) in 24, and that much higher in 11. Only 10 of the lower ones were converged saddles that lead to the products, and those were at most 0.5 eV lower.", "As a test of the program alone, VASP made r²SCAN+rVV10 single points on the same structures for 1099 steps of smaller fragments without spin. Its barriers differed from our DFT code's by a mean 0.004 eV (0.6% of their mean size), and by at most 0.03."], "outcome": "The top is a saddle that was converged on DFT's forces, with a negative curvature along its mode. DFT relaxations from its two sides gave the structures before and after it. Those could stop at 0.05 eV/Å, so either may be a shelf and no true minimum.", "top_above_the_reactants_eV": {"rev-vdW-DF2": 0.42, "r²SCAN+rVV10": 0.4, "optB88-vdW": 0.42, "RPBE": 0.04, "range": "0.38 eV, 119% of their mean size (0.02 eV without RPBE)"}, "reaction_energy_eV": {"rev-vdW-DF2": 0.23, "r²SCAN+rVV10": 0.21, "optB88-vdW": 0.25, "RPBE": -0.14, "range": "0.39 eV, 188% of their mean size (0.04 eV without RPBE)", "signs": "differ, but only by RPBE's"}, "rates": {"about": "By transition-state theory, at kT/h over the highest in free energy of the top and the two sides, with no tunnelling, diffusion or count of equivalent paths. Where two fragments meet, a constant is per site, and is to be multiplied by both coverages. The adsorbate's atoms vibrate harmonically on a rigid slab, with imaginary modes and those under 50 cm⁻¹ raised to that, which understates the entropy of what is loosely bound.", "°C": [200, 300, 400], "forward": {"rev-vdW-DF2_zero_point_change_to_the_top_eV": -0.03, "rev-vdW-DF2_prefactor_over_the_top_at_300_°C_per_s": "1.4e+13", "log10_rate_constant_per_s": {"rev-vdW-DF2": [8.9, 9.7, 10.2], "r²SCAN+rVV10": [9.2, 9.9, 10.4], "optB88-vdW": [9.0, 9.7, 10.3], "RPBE": [13.0, 13.1, 13.1], "range": [4.1, 3.4, 2.9], "range_without_RPBE": [0.3, 0.2, 0.2]}}, "backward": {"rev-vdW-DF2_zero_point_change_to_the_top_eV": -0.01, "rev-vdW-DF2_prefactor_over_the_top_at_300_°C_per_s": "4.8e+12", "log10_rate_constant_per_s": {"rev-vdW-DF2": [10.6, 11.0, 11.3], "r²SCAN+rVV10": [10.7, 11.1, 11.3], "optB88-vdW": [10.9, 11.3, 11.5], "RPBE": [10.8, 11.2, 11.5], "range": [0.3, 0.3, 0.2], "range_without_RPBE": [0.3, 0.3, 0.2]}}}, "in_rev-vdW-DF2": {"apart": {"SiHN(C(CH3)(NCH(CH3)2))(CH(CH3)2)*": "N to 1 Co; N to 1 Si; Si to 2 Co and 2 Si", "SiN(C(CH3)(NCH(CH3)2))(CH(CH3)2)*": "N to 1 Co; Si to 3 Co and 2 Si", "H*": "H to 1 Co and 1 Si"}, "along_the_path": {"before": {"eV_against_the_top_on_the_structures_mesh": -0.09, "parting_Si18–H19_Å": 1.78, "bonded": "N to 1 Co; Si to 3 Co and 1 Si; H to 1 Co"}, "top": {"eV_against_the_top_on_the_structures_mesh": 0.0, "parting_Si18–H19_Å": 2.4, "bonded": "N to 1 Co; Si to 3 Co and 1 Si; H to 1 Co"}, "after": {"eV_against_the_top_on_the_structures_mesh": -0.07, "parting_Si18–H19_Å": 3.07, "bonded": "N to 1 Co; Si to 3 Co and 1 Si; H to 1 Co and 1 Si"}}, "at_the_top": {"bonds_to_the_slab_Å": {"N6–Co(s)": [2.05], "Si18–Co(s)": [2.16, 2.25, 2.42], "Si18–Si(s)": [2.27], "H19–Co(s)": [1.52]}, "own_bonds_Å": {"C1–C5": 1.51, "C5–N6": 1.32, "N6–C7": 1.5, "C7–C9": 1.54, "C7–C13": 1.53, "C5–N17": 1.38, "N17–Si18": 1.74, "N17–C20": 1.5, "C20–C22": 1.53, "C20–C26": 1.53}, "bader_charge_e": 0.26, "bader_charges_e": {"C1": 0.03, "C5": 0.99, "N6": -1.08, "C7": 0.3, "C9": 0.01, "C13": 0.02, "N17": -1.46, "Si18": 1.16, "C20": 0.33, "C22": 0.02, "C26": 0.03}, "work_function_eV": {"clean": 4.79, "with_it": 3.69}, "d_band_centre_of_the_bonded_atoms_when_clean_eV": -1.15, "largest_move_of_a_slab_atom_Å": 0.53, "wavenumbers_cm-1": "226i 32 41 60 71 95 106 143 149 165 186 193 205 219 238 246 266 288 290 312 330 389 394 402 404 438 467 549 580 587 724 770 854 882 901 905 930 936 947 998 1011 1050 1110 1118 1120 1122 1153 1174 1289 1299 1303 1345 1346 1352 1359 1367 1374 1412 1426 1429 1432 1435 1437 1444 1447 1456 1462 1468 1509 1836 2901 2918 2932 2936 2945 2949 2981 2992 3001 3003 3010 3016 3021 3024 3033 3071 3104", "structure_Å": "C1 0.00 0.00 4.62; H2 -1.02 0.11 5.00; H3 0.51 -0.74 5.23; H4 0.52 0.96 4.75; C5 0.00 -0.43 3.18; N6 -0.94 -0.09 2.31; C7 -2.02 0.85 2.75; H8 -2.42 1.21 1.80; C9 -1.58 2.16 3.43; H10 -1.51 2.11 4.52; H11 -0.62 2.51 3.02; H12 -2.33 2.93 3.19; C13 -3.17 0.12 3.45; H14 -4.02 0.81 3.55; H15 -2.90 -0.24 4.45; H16 -3.49 -0.74 2.85; N17 1.03 -1.24 2.76; Si18 0.96 -1.79 1.12; H19 1.95 -3.92 1.54; C20 2.26 -1.62 3.52; H21 2.90 -2.05 2.73; C22 3.05 -0.42 4.07; H23 4.07 -0.75 4.30; H24 3.11 0.38 3.32; H25 2.62 -0.01 4.99; C26 2.03 -2.74 4.53; H27 1.47 -2.43 5.42; H28 3.01 -3.12 4.87; H29 1.49 -3.58 4.05; Co(s) -1.06 -0.71 0.36; Co(s) 1.26 -1.16 -0.93; Si(s) -0.59 -2.96 -0.06; Co(s) 1.74 -3.62 0.07"}}, "notes": ["Whatever has over nine atoms other than H is in a wider cell than the rest. Each energy is taken against its own cell's clean slab."], "run_times": ["a search for a fragment's poses with the learned potential PET-MAD (157 atoms): 1,870 s on 16 vCPUs (AMD EPYC).", "a search for a step's saddles with the learned potential PET-MAD (157 atoms): 2,116 s on 16 vCPUs (AMD EPYC).", "rev-vdW-DF2 search for a saddle and its ends in our DFT code, with the learned potential PET-MAD choosing the steps, 2 runs (157 atoms): 841 to 1,552 s each on 16 vCPUs (AMD EPYC, Intel Xeon).", "rev-vdW-DF2 relaxation of a slab in our DFT code (128 atoms): 64 s on 16 vCPUs (AMD EPYC).", "rev-vdW-DF2 single point on a slab in our DFT code, with a search for lower electronic states, 3 runs (128 to 157 atoms): 55 to 3,100 s each on 16 vCPUs (AMD EPYC).", "r²SCAN+rVV10 single point on a slab in our DFT code, with a search for lower electronic states, 2 runs (128 to 157 atoms): 196 to 323 s each on 16 vCPUs (AMD EPYC).", "optB88-vdW single point on a slab in our DFT code, with a search for lower electronic states, 2 runs (128 to 157 atoms): 63 to 107 s each on 16 vCPUs (AMD EPYC).", "RPBE single point on a slab in our DFT code, with a search for lower electronic states, 2 runs (128 to 157 atoms): 44 to 78 s each on 16 vCPUs (AMD EPYC, Intel Xeon).", "searches for saddles and their ends with a learned potential, and not DFT (157 atoms): 33 s on one shared H100.", "rev-vdW-DF2 force constants of an adsorbate by finite differences in our DFT code, 5 runs (157 atoms): 1,646 to 3,434 s each on 16 vCPUs (AMD EPYC, Intel Xeon)."]}